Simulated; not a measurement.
{"material": "amorphous SiO₂/largely crystalline HfO₂ with an oxide layer of 75% Sm and 25% P", "family": "dipole layers between amorphous silica and largely crystalline hafnia", "design": {"dopant": "Sm", "codopant": "P", "share": 25}, "added_cations_1e14_per_cm2": {"P": 1.81, "Sm": 5.44}, "method": "Learned potentials made this structure. NEP89 quenched the two films, and PET-MAD relaxed them, and then, with every mass set to 25 u, melted the middle of the stack at 5000 K, held it at 3200 K for 4.5 ps, cooled it to 1400 K in 9 ps and then to 100 K, and relaxed it. r²SCAN in our DFT code at 500 eV (PAW, Γ point, dipole correction) then relaxed it for up to 12 steps, towards 0.12 eV/Å. Atoms tagged 0 stayed where the potentials put them, and those tagged 2 moved as one body. The undoped stacks' and crystalline oxides' values were calculated beforehand in our DFT code, with the same PAW files. A threshold shift is the vacuum step of a blank, which is the same stack with a layer of HfO₂, less this stack's. The learned potential is poor for open 4f shells, so it melted Y in place of Sm, and only the DFT relaxation tells the two apart. There Sm is trivalent, with its 4f electrons held in the core, so their levels are left out of the gap. In trials with P alone, no chain of bonds joined the silica to the hafnia in 3 of 16 cells. The shift of such a cell is that of two separate faces with the oxide between them, and not of a bonded gate stack.", "check_against_measurements": "This method missed its check: for six elements, differences between mean shifts were 0.32 V off, where 0.25 was allowed and predicting no change gives 0.44. That supports a large change's direction, and not its size. The other quantities are unchecked. No measured shift was compared for P. No measured shift was compared for Sm.", "limits": "There is no silicon channel, gate metal or fixed charge, and the layer was put at the interface by hand. The potentials have no explicit long-range electrostatics. PET-MAD's energies favour large dipoles more than r²SCAN's do, so it probably exaggerates differences between layers. The slab's free faces can set its gap. The melt's height is fixed by an assumed volume for each oxide, which the added thickness mostly repeats.", "note": "This is one small glass. Its step scatters from glass to glass by 0.6 to 1.2 V, depending on the layer, so only the mean of many is a prediction. A state's shares are as our DFT code divides it among the atoms, and another division would give other shares.", "caution": "Some of these results are doubtful; see the notes after them.", "zero_of_the_shifts": "The blank only adds HfO₂ to HfO₂, which should shift nothing, yet its vacuum step lies 0.26 ± 0.05 V from that of the stack with no layer, for an unknown cause. So the zero of these shifts is unsure by about that much, and those from the blank were mostly more negative than the measured ones.", "threshold_shift_of_all_cells_V": {"mean": -0.531, "standard_error": 0.08, "cells": 126, "mean_from_the_stack_with_no_layer": -0.278}, "r2SCAN": {"vacuum_step_hafnia_less_silica_eV": -1.616, "slab_gap_eV": 4.07, "highest_filled_state_shares": {"Si": 0.02, "O": 0.95, "Hf": 0.03, "P": 0.0, "Sm": 0.01}, "lowest_empty_state_shares": {"Si": 0.0, "O": 0.4, "Hf": 0.6, "P": 0.0, "Sm": 0.0}, "threshold_shift_V": -0.216, "largest_force_left_eV_per_angstrom": 0.075, "dopants": {"P": {"effective_coordination_number": 3.91, "oxygen_bond_angstrom": 1.535, "share_of_its_oxygens_on_Si": 0.25, "share_of_its_oxygens_on_Hf": 0.38}, "Sm": {"effective_coordination_number": 5.18, "oxygen_bond_angstrom": 2.305, "share_of_its_oxygens_on_Si": 0.36, "share_of_its_oxygens_on_Hf": 0.52}}, "Si_O_Si_bridges": 42, "oxygens_on_one_Si": 12, "O_O_bonds": 0}, "structure_from_the_learned_potentials": {"cell_angstrom": [10.5, 10.5, 30.0], "elements": "Si O O O O Si O Si O O O O O O O O Si O O O O Si Si O Si Si Si Si O O O O O O O O O Si O O O Si Si O O O Si O Si Si Si Si O O Si O O O O O O O Si Si O O Si Si O Si O O Hf O O O Hf O O Hf O Hf Hf Hf O O O Hf Hf Hf O O O O O O O O O O O Hf O Hf Hf O O O Hf Hf O Hf O Hf O O O O O Hf Hf O O O O O Hf O O O O Hf Hf O Hf O O O O O O O Hf Hf O P O O O O Sm O O Sm O O Sm Sm O Sm O O P O Sm O", "tags": "1111100110011010000000000111011101111111110010011001101101101011000000012121111111212112121212121221222211211111112122222122211122122111222212221111111111111111111111", "positions_angstrom": [[1.566, 9.826, 11.592], [6.094, 3.703, 11.48], [6.547, 0.075, 12.146], [2.197, 8.317, 11.394], [4.283, 0.127, 10.631], [8.188, 0.898, 6.952], [1.486, 5.811, 5.303], [4.946, 0.25, 12.118], [10.394, 7.093, 11.307], [5.612, 6.841, 7.299], [10.018, 4.666, 8.562], [8.546, 3.514, 10.504], [4.342, 9.486, 12.99], [2.063, 1.444, 7.923], [8.913, 9.096, 10.316], [3.98, 1.221, 5.974], [5.26, 0.381, 6.545], [0.76, 6.857, 7.618], [5.217, 0.581, 8.145], [10.128, 4.132, 6.056], [8.543, 2.496, 7.278], [6.962, 6.324, 8.098], [1.515, 7.2, 6.212], [6.756, 0.891, 6.14], [4.861, 9.972, 9.254], [1.503, 6.798, 11.217], [9.615, 2.298, 10.83], [7.757, 0.849, 12.875], [9.312, 0.175, 5.978], [0.441, 1.618, 14.406], [7.748, 5.741, 11.733], [2.097, 5.84, 12.319], [3.102, 7.544, 6.426], [0.083, 9.558, 12.196], [4.742, 1.747, 12.748], [2.038, 0.606, 12.54], [6.266, 9.346, 9.793], [0.967, 7.137, 16.15], [1.616, 10.414, 10.088], [10.3, 1.654, 9.477], [6.692, 5.354, 9.427], [5.775, 3.028, 12.946], [1.259, 4.335, 6.016], [4.125, 8.691, 8.56], [1.638, 5.945, 9.815], [7.865, 5.227, 7.232], [2.407, 1.551, 6.293], [8.397, 8.148, 12.674], [7.365, 6.897, 12.782], [0.943, 5.465, 8.439], [9.067, 4.085, 7.311], [7.751, 9.156, 9.226], [7.221, 2.35, 13.468], [0.387, 9.993, 7.842], [9.574, 8.443, 11.621], [8.291, 0.141, 14.197], [1.448, 0.438, 5.597], [8.783, 1.191, 11.671], [5.265, 4.093, 14.039], [7.754, 7.709, 8.531], [0.356, 2.694, 11.831], [8.077, 10.421, 8.297], [7.282, 4.556, 10.735], [1.232, 2.027, 13.038], [0.643, 8.482, 5.659], [5.111, 9.277, 6.22], [0.287, 9.986, 6.219], [4.492, 8.036, 7.104], [2.027, 2.975, 5.559], [0.948, 0.635, 8.843], [1.867, 4.512, 7.519], [2.393, 2.994, 13.663], [8.47, 9.732, 23.159], [6.331, 4.913, 19.529], [4.589, 9.726, 24.645], [5.679, 10.017, 19.96], [9.641, 1.084, 20.568], [5.85, 7.495, 12.475], [7.025, 9.261, 17.328], [0.484, 4.404, 16.882], [0.753, 6.382, 17.629], [4.674, 8.15, 20.489], [0.635, 0.971, 24.256], [2.118, 6.393, 19.305], [7.355, 0.984, 22.875], [8.794, 6.17, 20.965], [9.443, 4.077, 15.696], [5.887, 0.978, 24.269], [7.728, 6.274, 18.965], [3.227, 6.217, 23.164], [3.437, 9.683, 21.122], [1.78, 9.719, 24.683], [8.954, 7.961, 18.969], [4.589, 6.22, 24.646], [3.687, 6.288, 20.932], [1.782, 6.216, 24.683], [9.374, 10.439, 16.763], [7.035, 6.232, 24.697], [1.784, 2.717, 24.682], [8.948, 4.568, 18.81], [4.639, 4.476, 22.681], [0.638, 7.969, 24.26], [4.636, 0.974, 22.684], [0.636, 4.469, 24.259], [4.402, 0.926, 20.53], [7.215, 2.822, 16.689], [4.592, 2.728, 24.638], [6.51, 7.658, 19.899], [2.244, 2.832, 19.121], [10.135, 7.858, 20.579], [3.301, 2.755, 21.01], [7.474, 9.468, 19.117], [1.494, 5.668, 15.471], [10.083, 4.418, 20.506], [9.882, 0.983, 22.672], [3.846, 0.048, 16.325], [9.887, 7.977, 22.676], [4.64, 7.968, 22.687], [9.84, 9.732, 24.63], [5.886, 4.479, 24.271], [8.473, 6.232, 23.164], [0.985, 4.446, 18.948], [7.358, 7.98, 22.879], [7.035, 2.73, 24.691], [7.032, 9.73, 24.688], [8.961, 9.649, 21.042], [4.75, 4.334, 20.523], [3.46, 4.499, 19.037], [2.109, 0.969, 22.868], [9.841, 6.227, 24.638], [5.63, 2.491, 20.105], [8.471, 2.733, 23.16], [3.225, 9.72, 23.166], [0.823, 6.08, 20.821], [2.921, 9.538, 17.617], [1.303, 8.209, 19.597], [9.884, 4.48, 22.675], [2.113, 7.967, 22.875], [7.357, 4.486, 22.88], [2.109, 4.468, 22.869], [3.122, 0.95, 18.957], [9.843, 2.728, 24.632], [5.888, 7.976, 24.273], [3.225, 2.72, 23.161], [1.344, 0.289, 16.944], [10.47, 0.587, 17.586], [4.006, 7.232, 14.122], [2.098, 3.118, 16.961], [10.107, 7.681, 15.567], [6.019, 8.711, 14.675], [3.09, 5.172, 13.958], [0.133, 0.13, 19.034], [7.425, 6.328, 17.036], [7.3, 4.762, 15.618], [8.107, 0.914, 19.268], [8.656, 2.845, 21.013], [7.374, 2.918, 18.829], [8.06, 8.47, 15.611], [3.711, 7.913, 18.756], [8.874, 1.84, 15.534], [10.196, 2.118, 17.507], [2.155, 8.192, 16.398], [5.043, 8.215, 13.659], [7.519, 6.427, 14.284], [2.545, 1.537, 15.5], [0.638, 2.494, 20.387]]}, "structure_after_r2SCAN": {"cell_angstrom": [10.5, 10.5, 30.0], "elements": "Si O O O O Si O Si O O O O O O O O Si O O O O Si Si O Si Si Si Si O O O O O O O O O Si O O O Si Si O O O Si O Si Si Si Si O O Si O O O O O O O Si Si O O Si Si O Si O O Hf O O O Hf O O Hf O Hf Hf Hf O O O Hf Hf Hf O O O O O O O O O O O Hf O Hf Hf O O O Hf Hf O Hf O Hf O O O O O Hf Hf O O O O O Hf O O O O Hf Hf O Hf O O O O O O O Hf Hf O P O O O O Sm O O Sm O O Sm Sm O Sm O O P O Sm O", "tags": "1111100110011010000000000111011101111111110010011001101101101011000000012121111111212112121212121221222211211111112122222122211122122111222212221111111111111111111111", "positions_angstrom": [[1.562, 9.769, 11.571], [6.092, 3.601, 11.419], [6.519, 0.002, 12.099], [2.205, 8.274, 11.345], [4.259, 0.125, 10.612], [8.188, 0.898, 6.952], [1.486, 5.811, 5.303], [4.926, 0.206, 12.094], [10.386, 7.059, 11.214], [5.612, 6.841, 7.299], [10.018, 4.666, 8.562], [8.56, 3.492, 10.497], [4.294, 9.454, 12.957], [2.063, 1.444, 7.923], [8.91, 9.099, 10.307], [3.98, 1.221, 5.974], [5.26, 0.381, 6.545], [0.76, 6.857, 7.618], [5.217, 0.581, 8.145], [10.128, 4.132, 6.056], [8.543, 2.496, 7.278], [6.962, 6.324, 8.098], [1.515, 7.2, 6.212], [6.756, 0.891, 6.14], [4.861, 9.972, 9.254], [1.496, 6.768, 11.181], [9.608, 2.258, 10.806], [7.76, 0.748, 12.793], [9.312, 0.175, 5.978], [0.487, 1.517, 14.398], [7.695, 5.64, 11.795], [2.031, 5.822, 12.321], [3.102, 7.544, 6.426], [0.09, 9.484, 12.188], [4.743, 1.688, 12.755], [2.054, 0.527, 12.529], [6.262, 9.34, 9.783], [0.955, 6.939, 16.214], [1.598, 10.398, 10.086], [10.304, 1.663, 9.445], [6.711, 5.351, 9.434], [5.806, 2.944, 12.896], [1.259, 4.335, 6.016], [4.125, 8.691, 8.56], [1.683, 5.913, 9.796], [7.865, 5.227, 7.232], [2.407, 1.551, 6.293], [8.401, 8.059, 12.628], [7.334, 6.852, 12.784], [0.943, 5.465, 8.439], [9.067, 4.085, 7.311], [7.749, 9.158, 9.222], [7.239, 2.246, 13.408], [0.387, 9.993, 7.842], [9.569, 8.394, 11.581], [8.326, 0.004, 14.077], [1.448, 0.438, 5.597], [8.754, 1.121, 11.578], [5.331, 4.018, 13.992], [7.754, 7.709, 8.531], [0.334, 2.605, 11.842], [8.077, 10.421, 8.297], [7.276, 4.506, 10.722], [1.247, 1.94, 13.021], [0.643, 8.482, 5.659], [5.111, 9.277, 6.22], [0.287, 9.986, 6.219], [4.492, 8.036, 7.104], [2.027, 2.975, 5.559], [0.948, 0.635, 8.843], [1.867, 4.512, 7.519], [2.417, 2.905, 13.606], [8.491, 9.498, 23.212], [6.304, 4.706, 19.615], [4.61, 9.491, 24.698], [5.648, 9.795, 20.022], [9.658, 0.857, 20.615], [5.829, 7.473, 12.469], [6.974, 9.128, 17.417], [0.497, 4.203, 16.931], [0.751, 6.172, 17.687], [4.658, 7.927, 20.55], [0.656, 0.737, 24.309], [2.112, 6.183, 19.357], [7.376, 0.749, 22.929], [8.784, 5.943, 21.023], [9.442, 3.947, 15.757], [5.907, 0.744, 24.323], [7.692, 6.057, 19.029], [3.248, 5.982, 23.218], [3.416, 9.452, 21.177], [1.801, 9.484, 24.736], [8.933, 7.736, 19.014], [4.61, 5.986, 24.7], [3.672, 6.057, 20.993], [1.802, 5.982, 24.737], [9.386, 10.259, 16.769], [7.055, 5.998, 24.75], [1.805, 2.483, 24.736], [8.946, 4.382, 18.851], [4.66, 4.242, 22.735], [0.658, 7.735, 24.314], [4.656, 0.739, 22.737], [0.657, 4.235, 24.312], [4.369, 0.698, 20.583], [7.114, 2.612, 16.626], [4.613, 2.494, 24.692], [6.498, 7.448, 19.978], [2.235, 2.613, 19.152], [10.112, 7.627, 20.625], [3.269, 2.53, 21.058], [7.452, 9.244, 19.198], [1.486, 5.478, 15.531], [10.069, 4.192, 20.548], [9.903, 0.749, 22.725], [3.89, -0.233, 16.427], [9.907, 7.743, 22.73], [4.66, 7.734, 22.74], [9.86, 9.498, 24.683], [5.907, 4.244, 24.325], [8.493, 5.998, 23.218], [0.979, 4.221, 18.992], [7.378, 7.746, 22.932], [7.056, 2.496, 24.745], [7.053, 9.496, 24.742], [8.985, 9.417, 21.097], [4.723, 4.11, 20.581], [3.455, 4.27, 19.077], [2.129, 0.734, 22.921], [9.862, 5.993, 24.691], [5.59, 2.267, 20.167], [8.491, 2.499, 23.214], [3.246, 9.485, 23.219], [0.81, 5.854, 20.857], [2.9, 9.324, 17.704], [1.281, 7.996, 19.648], [9.905, 4.246, 22.729], [2.134, 7.733, 22.928], [7.378, 4.251, 22.934], [2.13, 4.234, 22.923], [3.106, 0.725, 19.001], [9.864, 2.494, 24.685], [5.909, 7.742, 24.327], [3.246, 2.486, 23.214], [1.35, 0.103, 16.94], [10.484, 0.399, 17.595], [3.999, 7.231, 14.134], [2.116, 2.912, 16.997], [10.108, 7.474, 15.611], [5.988, 8.765, 14.635], [3.106, 5.101, 13.956], [0.138, -0.075, 19.036], [7.316, 6.166, 17.123], [7.25, 4.639, 15.596], [8.121, 0.671, 19.344], [8.675, 2.613, 21.072], [7.34, 2.684, 18.809], [8.052, 8.402, 15.624], [3.688, 7.674, 18.823], [8.866, 1.691, 15.496], [10.199, 1.93, 17.551], [2.137, 7.992, 16.466], [5.024, 8.21, 13.644], [7.444, 6.434, 14.306], [2.661, 1.338, 15.47], [0.632, 2.27, 20.418]]}, "notes_on_the_results": {"known_limit": "Where our DFT code holds a lanthanide's 4f shell in the core, it uses pslibrary's PAW files with an added f projector. That projector was set by agreement with VASP, so a repeat in VASP isn't wholly independent. "}, "run_times": ["melt and quench of 2 cells with the learned potential PET-MAD, 64 runs (166 atoms): 2,978 to 6,451 s each on 4 vCPUs (AMD EPYC, Intel Xeon).", "r²SCAN relaxation in our DFT code, 128 runs (166 atoms): 169 to 1,270 s each on 16 vCPUs (AMD EPYC, Intel Xeon).", "HSE06 single point in our DFT code, 3 runs (166 atoms): 434 to 578 s each on 16 vCPUs (AMD EPYC)."]}